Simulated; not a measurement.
{"material": "amorphous SiO₂/largely crystalline HfO₂ with an oxide layer of 75% Po and 25% La", "family": "dipole layers between amorphous silica and largely crystalline hafnia", "design": {"dopant": "La", "codopant": "Po", "share": 75}, "added_cations_1e14_per_cm2": {"La": 1.81, "Po": 5.44}, "method": "Learned potentials made this structure. NEP89 quenched the two films, and PET-MAD relaxed them, and then, with every mass set to 25 u, melted the middle of the stack at 5000 K, held it at 3200 K for 4.5 ps, cooled it to 1400 K in 9 ps and then to 100 K, and relaxed it. r²SCAN at 500 eV (PAW, Γ point, dipole correction) then relaxed it for up to 12 steps, towards 0.12 eV/Å. Atoms tagged 0 stayed where the potentials put them, and those tagged 2 moved as one body. The undoped stacks' and crystalline oxides' values were calculated beforehand in the DFT code, with the same PAW files. A threshold shift is the vacuum step of a blank, which is the same stack with a layer of HfO₂, less this stack's.", "check_against_measurements": "This method missed its check: for six elements, differences between mean shifts were 0.32 V off, where 0.25 was allowed and predicting no change gives 0.44. That supports a large change's direction, and not its size. The other quantities are unchecked. No measured shift was compared for Po.", "limits": "There is no silicon channel, gate metal or fixed charge, and the layer was put at the interface by hand. The potentials have no explicit long-range electrostatics. PET-MAD's energies favour large dipoles more than r²SCAN's do, so it probably exaggerates differences between layers. The slab's free faces can set its gap. The melt's height is fixed by an assumed volume for each oxide, which the added thickness mostly repeats.", "note": "This is one small glass. Its step scatters from glass to glass by 0.6 to 1.2 V, depending on the layer, so only the mean of many is a prediction. A state's shares are as the DFT code divides it among the atoms, and another division would give other shares.", "zero_of_the_shifts": "The blank only adds HfO₂ to HfO₂, which should shift nothing, yet its vacuum step lies 0.26 ± 0.05 V from that of the stack with no layer, for an unknown cause. So the zero of these shifts is unsure by about that much, and those from the blank were mostly more negative than the measured ones.", "threshold_shift_of_all_cells_V": {"mean": -0.697, "standard_error": 0.066, "cells": 127, "mean_from_the_stack_with_no_layer": -0.438}, "r2SCAN": {"vacuum_step_hafnia_less_silica_eV": -0.878, "slab_gap_eV": 2.974, "highest_filled_state_shares": {"O": 0.95, "Si": 0.0, "Hf": 0.05, "Po": 0.0, "La": 0.0}, "lowest_empty_state_shares": {"O": 0.46, "Si": 0.02, "Hf": 0.08, "Po": 0.44, "La": 0.0}, "threshold_shift_V": -0.818, "largest_force_left_eV_per_angstrom": 0.108, "dopants": {"La": {"effective_coordination_number": 4.97, "oxygen_bond_angstrom": 2.402, "share_of_its_oxygens_on_Si": 0.55, "share_of_its_oxygens_on_Hf": 0.27}, "Po": {"effective_coordination_number": 3.52, "oxygen_bond_angstrom": 2.079, "share_of_its_oxygens_on_Si": 0.7, "share_of_its_oxygens_on_Hf": 0.22}}, "Si_O_Si_bridges": 38, "oxygens_on_one_Si": 21, "O_O_bonds": 0}, "structure_from_the_learned_potentials": {"cell_angstrom": [10.5, 10.5, 30.0], "elements": "O O O O O Si Si O O O O O O O Si O O Si O O O Si Si Si Si O O Si O O O Si O Si O O O O O O O Si O O O Si O Si O O Si Si O O Si O Si O O Si Si O O O Si O Si O O Si O Si O O O O Hf Hf O Hf Hf O O O O O O O O Hf O O Hf Hf O Hf O Hf Hf O O O Hf O Hf Hf O Hf O Hf O O O O Hf O Hf Hf O Hf O Hf O Hf O O O O O O O O O O O O O O O Hf Hf Hf O O Po O O O O La Po La O Po O O Po O Po O O Po O O O O O", "tags": "00010000110000011110000101110100111110010010011010111110110100111001111021121221221111122221212221111121122211212212122211121112221211222121211211111111111111111111111", "positions_angstrom": [[8.595, 2.858, 5.408], [7.49, 2.323, 7.718], [4.572, 2.184, 8.003], [1.783, 0.959, 19.38], [8.938, 7.068, 8.66], [7.246, 3.088, 6.309], [4.482, 1.883, 6.413], [7.182, 4.684, 6.592], [8.495, 3.549, 9.813], [3.957, 2.45, 10.579], [0.291, 10.341, 8.073], [3.583, 8.041, 5.956], [9.866, 8.601, 6.366], [5.073, 6.066, 6.52], [10.054, 2.414, 6.01], [3.423, 2.712, 19.002], [6.495, 9.362, 17.272], [4.964, 1.774, 9.527], [2.813, 1.311, 12.721], [5.875, 2.416, 5.729], [7.478, 7.368, 6.558], [3.532, 6.531, 6.56], [8.811, 2.454, 8.64], [9.869, 6.554, 9.966], [6.568, 6.095, 7.095], [8.487, 5.957, 10.686], [1.293, 2.415, 11.022], [8.762, 1.45, 17.219], [2.935, 6.519, 8.081], [3.13, 4.986, 10.325], [10.207, 0.818, 5.672], [3.209, 9.513, 6.544], [7.375, 3.205, 12.413], [10.393, 8.923, 11.867], [0.456, 0.112, 11.978], [7.41, 6.548, 15.152], [9.053, 1.149, 9.569], [2.65, 5.409, 5.746], [6.499, 6.269, 8.716], [6.405, 2.163, 10.138], [4.184, 0.282, 6.168], [2.167, 3.931, 6.288], [10.437, 7.312, 11.322], [8.343, 9.506, 8.185], [10.048, 2.59, 7.62], [6.917, 6.181, 10.272], [9.08, 9.343, 12.883], [9.527, 10.202, 9.082], [6.25, 4.763, 10.77], [0.786, 3.398, 5.584], [1.774, 0.913, 11.518], [10.488, 2.671, 15.07], [9.799, 9.298, 10.339], [3.986, 8.4, 10.517], [7.946, 5.265, 15.995], [2.064, 4.099, 7.922], [3.586, 9.694, 9.644], [10.093, 3.624, 13.786], [1.741, 9.798, 5.948], [7.186, 3.412, 10.812], [8.673, 8.107, 7.39], [3.147, 9.31, 8.146], [10.363, 1.165, 14.344], [0.709, 5.765, 9.419], [5.053, 8.281, 11.751], [3.262, 2.797, 5.883], [2.335, 5.307, 8.993], [6.301, 7.383, 11.16], [4.874, 0.169, 9.575], [4.076, 7.417, 14.538], [4.384, 5.865, 14.994], [0.245, 10.005, 6.482], [3.937, 2.69, 24.525], [4.834, 2.557, 21.044], [7.66, 5.233, 17.567], [1.496, 2.689, 24.586], [9.083, 1.195, 20.463], [2.645, 4.439, 24.16], [9.145, 7.938, 22.571], [1.372, 9.4, 19.167], [0.056, 6.188, 23.061], [9.186, 9.694, 24.522], [4.818, 6.127, 20.868], [1.745, 5.303, 14.147], [2.053, 4.58, 19.991], [2.748, 9.632, 20.627], [2.187, 7.445, 19.611], [9.185, 2.693, 24.524], [6.744, 2.691, 24.579], [2.644, 0.938, 24.159], [6.425, 0.941, 22.76], [7.441, 7.512, 19.709], [7.891, 4.44, 24.153], [4.406, 9.584, 17.025], [1.495, 9.687, 24.584], [0.058, 2.69, 23.055], [9.148, 0.947, 22.568], [4.105, 4.259, 20.315], [3.708, 0.925, 20.309], [10.44, 9.739, 20.827], [4.674, 3.375, 13.47], [10.35, 7.961, 18.74], [2.644, 7.937, 24.161], [4.907, 8.654, 15.219], [2.718, 4.592, 15.884], [5.306, 6.191, 23.051], [6.421, 4.441, 22.762], [7.892, 7.94, 24.153], [4.268, 3.565, 16.486], [1.062, 2.886, 19.226], [3.897, 0.941, 22.574], [4.666, 8.247, 18.664], [6.745, 6.191, 24.577], [3.938, 9.693, 24.531], [9.2, 8.08, 20.431], [3.896, 7.945, 22.574], [3.9, 7.92, 20.476], [7.894, 0.941, 24.151], [1.173, 0.94, 22.77], [0.06, 9.688, 23.055], [5.759, 4.047, 19.02], [0.82, 6.04, 19.042], [10.262, 6.395, 20.856], [5.307, 2.69, 23.052], [7.222, 1.893, 17.553], [1.092, 8.486, 13.001], [4.883, 0.486, 18.726], [1.171, 4.441, 22.774], [1.497, 6.188, 24.592], [3.94, 6.191, 24.528], [0.173, 2.501, 20.923], [6.745, 9.691, 24.579], [1.844, 5.442, 17.376], [2.386, 9.475, 17.4], [9.142, 4.446, 22.569], [3.893, 4.445, 22.571], [9.186, 6.19, 24.533], [5.237, 9.592, 20.912], [1.173, 7.935, 22.772], [6.457, 9.185, 19.236], [5.306, 9.692, 23.056], [5.221, 2.344, 17.672], [9.006, 10.461, 16.674], [6.422, 7.942, 22.762], [1.142, 9.155, 14.944], [7.399, 0.576, 14.169], [8.05, 10.045, 20.061], [2.368, 10.48, 10.348], [7.084, 4.028, 15.238], [7.828, 8.958, 15.429], [7.807, 4.599, 19.532], [5.056, 0.937, 13.812], [4.674, 0.88, 16.156], [8.896, 0.974, 12.868], [9.362, 2.598, 16.226], [9.785, 1.584, 18.568], [6.08, 4.824, 13.647], [7.832, 2.686, 20.275], [2.848, 3.538, 11.849], [10.182, 7.851, 15.287], [2.568, 7.692, 15.094], [10.324, 5.749, 13.946], [5.438, 9.686, 12.388], [1.436, 3.003, 15.701], [10.062, 4.366, 18.878], [9.582, 5.247, 15.799], [4.36, 7.356, 12.931]]}, "structure_after_r2SCAN": {"cell_angstrom": [10.5, 10.5, 30.0], "elements": "O O O O O Si Si O O O O O O O Si O O Si O O O Si Si Si Si O O Si O O O Si O Si O O O O O O O Si O O O Si O Si O O Si Si O O Si O Si O O Si Si O O O Si O Si O O Si O Si O O O O Hf Hf O Hf Hf O O O O O O O O Hf O O Hf Hf O Hf O Hf Hf O O O Hf O Hf Hf O Hf O Hf O O O O Hf O Hf Hf O Hf O Hf O Hf O O O O O O O O O O O O O O O Hf Hf Hf O O Po O O O O La Po La O Po O O Po O Po O O Po O O O O O", "tags": "00010000110000011110000101110100111110010010011010111110110100111001111021121221221111122221212221111121122211212212122211121112221211222121211211111111111111111111111", "positions_angstrom": [[8.595, 2.858, 5.408], [7.49, 2.323, 7.718], [4.572, 2.184, 8.003], [1.962, 0.114, 19.271], [8.938, 7.068, 8.66], [7.246, 3.088, 6.309], [4.482, 1.883, 6.413], [7.182, 4.684, 6.592], [8.524, 3.58, 9.766], [3.984, 2.362, 10.515], [0.291, 10.341, 8.073], [3.583, 8.041, 5.956], [9.866, 8.601, 6.366], [5.073, 6.066, 6.52], [10.054, 2.414, 6.01], [3.602, 1.88, 18.814], [6.635, 8.582, 17.111], [5.013, 1.704, 9.49], [2.788, 1.24, 12.717], [5.875, 2.416, 5.729], [7.478, 7.368, 6.558], [3.532, 6.531, 6.56], [8.811, 2.454, 8.64], [9.89, 6.554, 9.95], [6.568, 6.095, 7.095], [8.516, 5.939, 10.682], [1.355, 2.417, 10.999], [8.89, 0.707, 17.079], [2.935, 6.519, 8.081], [3.114, 4.955, 10.328], [10.207, 0.818, 5.672], [3.209, 9.513, 6.544], [7.566, 3.177, 12.33], [10.455, 8.882, 11.786], [0.382, 0.131, 11.789], [7.537, 5.987, 15.152], [9.045, 1.146, 9.578], [2.65, 5.409, 5.746], [6.499, 6.269, 8.716], [6.446, 2.118, 10.125], [4.184, 0.282, 6.168], [2.167, 3.931, 6.288], [10.509, 7.264, 11.308], [8.343, 9.506, 8.185], [10.048, 2.59, 7.62], [6.947, 6.141, 10.259], [9.124, 9.176, 12.796], [9.527, 10.202, 9.082], [6.282, 4.713, 10.755], [0.786, 3.398, 5.584], [1.77, 0.886, 11.488], [10.654, 2.026, 15.076], [9.815, 9.196, 10.259], [3.992, 8.289, 10.46], [8.072, 4.671, 15.96], [2.064, 4.099, 7.922], [3.628, 9.634, 9.643], [10.162, 2.96, 13.804], [1.741, 9.798, 5.948], [7.234, 3.379, 10.757], [8.673, 8.107, 7.39], [3.147, 9.31, 8.146], [10.474, 0.553, 14.332], [0.714, 5.754, 9.39], [4.974, 8.04, 11.737], [3.262, 2.797, 5.883], [2.335, 5.307, 8.993], [6.333, 7.323, 11.164], [4.939, 0.093, 9.563], [4.015, 6.868, 14.369], [4.358, 5.327, 14.829], [0.245, 10.005, 6.482], [4.083, 1.801, 24.37], [4.984, 1.691, 20.879], [7.82, 4.493, 17.515], [1.641, 1.8, 24.43], [9.218, 0.311, 20.327], [2.79, 3.55, 24.004], [9.29, 7.049, 22.416], [1.526, 8.55, 19.075], [0.202, 5.299, 22.906], [9.331, 8.805, 24.366], [4.971, 5.256, 20.707], [1.775, 4.666, 14.06], [2.198, 3.718, 19.815], [2.92, 8.767, 20.502], [2.327, 6.59, 19.504], [9.33, 1.804, 24.368], [6.889, 1.802, 24.423], [2.789, 0.05, 24.003], [6.57, 0.052, 22.605], [7.595, 6.631, 19.559], [8.036, 3.551, 23.997], [4.499, 8.826, 16.958], [1.641, 8.798, 24.429], [0.204, 1.801, 22.9], [9.293, 0.058, 22.412], [4.245, 3.406, 20.19], [3.882, 0.056, 20.185], [10.586, 8.879, 20.673], [4.854, 3.054, 13.268], [10.505, 7.113, 18.597], [2.79, 7.048, 24.006], [4.93, 7.958, 15.144], [2.919, 3.929, 15.745], [5.452, 5.302, 22.896], [6.566, 3.552, 22.606], [8.037, 7.051, 23.998], [4.476, 2.817, 16.239], [1.198, 2.019, 19.095], [4.043, 0.052, 22.418], [4.797, 7.419, 18.501], [6.89, 5.302, 24.421], [4.083, 8.804, 24.375], [9.342, 7.216, 20.285], [4.041, 7.056, 22.419], [4.059, 7.051, 20.33], [8.039, 0.052, 23.995], [1.318, 0.051, 22.614], [0.205, 8.799, 22.899], [5.913, 3.235, 18.902], [0.965, 5.194, 18.914], [10.379, 5.512, 20.685], [5.452, 1.801, 22.897], [7.352, 1.139, 17.4], [1.255, 8.634, 12.868], [5.069, -0.332, 18.601], [1.316, 3.552, 22.618], [1.643, 5.299, 24.436], [4.086, 5.302, 24.372], [0.302, 1.622, 20.767], [6.891, 8.802, 24.424], [2.081, 4.757, 17.235], [2.495, 8.698, 17.285], [9.288, 3.558, 22.413], [4.039, 3.556, 22.416], [9.331, 5.301, 24.377], [5.412, 8.705, 20.749], [1.318, 7.046, 22.617], [6.621, 8.298, 19.069], [5.452, 8.803, 22.9], [5.333, 1.588, 17.56], [9.104, 9.777, 16.36], [6.568, 7.053, 22.607], [1.074, 8.626, 14.865], [7.35, 0.311, 14.111], [8.201, 9.167, 19.886], [2.435, 10.424, 10.375], [7.236, 3.499, 15.095], [7.742, 8.436, 15.126], [7.96, 3.731, 19.432], [4.944, 0.699, 13.866], [4.727, 0.15, 16.097], [8.92, 0.754, 12.948], [9.534, 1.958, 16.235], [9.925, 0.672, 18.416], [6.24, 4.459, 13.608], [7.979, 1.808, 20.094], [2.955, 3.453, 11.794], [10.144, 7.242, 14.828], [2.482, 7.166, 14.785], [10.354, 5.102, 13.891], [5.268, 9.379, 12.537], [1.618, 2.338, 15.651], [10.216, 3.502, 18.731], [9.721, 4.683, 15.752], [4.337, 6.908, 12.765]]}, "run_times": ["melt and quench of 2 cells with the learned potential PET-MAD, 64 runs (167 atoms): 2,121 to 5,614 s each on 4 vCPUs (AMD EPYC, Intel Xeon).", "r²SCAN relaxation, 128 runs (167 atoms): 525 to 2,650 s each on 16 vCPUs (AMD EPYC, Intel Xeon).", "HSE06 single point, 4 runs (167 atoms): 605 to 1,013 s each on 16 vCPUs (AMD EPYC)."]}